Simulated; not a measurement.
{"formula": "Rb3KTh2Se6", "space_group": "C2/m", "property": "electric field gradients and quadrupole couplings", "method": {"name": "r²SCAN+rVV10", "program": "dft", "known_error": "In our tests on 74 crystals, 83 quadrupole couplings of various elements lay typically 10% from the measured ones, and within 25% four times in five, though small ones can be far off."}, "notes": ["The gradients are for atoms at rest. Vzz is the tensor's principal value of largest size. A coupling is the size of eQVzz/h, for the isotope's tabulated quadrupole moment Q (Stone, IAEA, INDC(NDS)-0833, 2021). A site's number counts its element's sites in the structure's order.", "Spin–orbit coupling is left out, which can move the gradients at and beside Th. In our tests it moved some heavy elements' by next to nothing, and Bi's in Bi₂Se₃ by over half.", "We haven't compared a gradient at Th with measurement, so the known error doesn't cover it.", "The remaining notes are on the crystal's structure and ground state.", "The gap in r²SCAN+rVV10 is typically 20 to 30% too narrow, by our tests."], "caution": "Some of these results are doubtful; see the notes after them.", "structure": {"cell": {"a": 20.25, "b": 4.405, "c": 9.495, "beta": 106.42}, "sites": [["Rb", "2a", 0, 0, 0], ["Rb", "4i", 0.3456, 0, 0.6687], ["K", "2c", 0, 0, 0.5], ["Th", "4i", 0.3353, 0, 0.1718], ["Se", "4i", 0.1733, 0, 0.6309], ["Se", "4i", 0.1791, 0, 0.0512], ["Se", "4i", 0.4765, 0, 0.2423]], "relaxed_in": "r²SCAN+rVV10", "starting_structure": "a calculated one from the Alexandria database"}, "values": {"sites": {"Rb1": {"Vzz_1e21_V_per_m2": 6.89, "asymmetry": 0.68, "isotope": "87Rb", "quadrupole_coupling_size_MHz": 22.2, "highest_NQR_line_MHz": 11.9}, "Rb2": {"Vzz_1e21_V_per_m2": -3.78, "asymmetry": 0.99, "isotope": "87Rb", "quadrupole_coupling_size_MHz": 12.2, "highest_NQR_line_MHz": 7.03}, "K": {"Vzz_1e21_V_per_m2": 1.93, "asymmetry": 0.58, "Vzz_axis": "at 79° to its shortest bond (to Se)", "isotope": "39K", "quadrupole_coupling_size_MHz": 2.82, "highest_NQR_line_MHz": 1.49}, "Th": {"Vzz_1e21_V_per_m2": 14.5, "asymmetry": 0.58, "isotope": "229Th", "quadrupole_coupling_size_MHz": 1090, "highest_NQR_line_MHz": 309}, "Se1": {"Vzz_1e21_V_per_m2": -2.78, "asymmetry": 0.18}, "Se2": {"Vzz_1e21_V_per_m2": -2.09, "asymmetry": 0.18}, "Se3": {"Vzz_1e21_V_per_m2": 3.23, "asymmetry": 0.58}}}, "ground_state": {"method": "r²SCAN+rVV10", "program": "dft", "energy_above_hull_meV_per_atom": 30, "magnetic_order": "none"}, "notes_on_the_results": {"notes": ["Where the asymmetry is near 1, Vzz's sign and axis say little."]}, "run_times": {"this_property": ["r²SCAN+rVV10 single point with electric field gradients (12 atoms, 96 k-points): 20 s on 16 vCPUs (Intel Xeon)."]}}